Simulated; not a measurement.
{"formula": "Tl2TeI2Cl4", "space_group": "I4/m", "property": "band gap", "method": {"name": "HSE06, without phonons or spin–orbit coupling, but for the values that name the coupling", "program": "dft", "known_error": "In our tests on 150 semiconductors to which it gave 1 to 4 eV, HSE06 missed the measured gap by 0.3 eV on average, and was up to about 1 eV too narrow in ionic ones."}, "notes": ["The change that spin–orbit coupling makes to the gap is from HSE06 made self-consistent with it.", "In our tests on five halides of Tl or Pb, HSE06's gap with the coupling was 0.4 to 1.0 eV narrower than the measured one.", "Coordinates of k are in the reciprocal axes of the conventional cell."], "structure": {"cell": {"a": 7.208, "c": 11.088}, "sites": [["Tl", "4d", 0, 0.5, 0.25], ["Te", "2a", 0, 0, 0], ["I", "4e", 0, 0, 0.2657], ["Cl", "8h", 0.1764, 0.3064, 0]], "relaxed_in": "r²SCAN+rVV10", "starting_structure": "a calculated one, made by putting other elements into a structure from the Materials Project or the Crystallography Open Database and relaxing it with the learned potential PET-OMat"}, "values": {"band_gap_eV": 2.37, "gap_type": "indirect", "valence_top_at": "zone-boundary point k = (0, 0, 1)", "conduction_bottom_at": "zone-boundary point k = (0.5, 0, 0.5)", "least_direct_gap_eV": 2.79, "least_direct_gap_at": "zone-boundary point k = (0.5, 0, 0.5)", "band_gap_with_spin_orbit_eV": 2.26, "least_direct_gap_with_spin_orbit_eV": 2.59}, "ground_state": {"method": "r²SCAN+rVV10", "program": "dft", "energy_above_hull_meV_per_atom": 8, "band_gap_eV": 1.97, "band_gap_with_spin_orbit_eV": 1.88, "magnetic_order": "none"}, "run_times": {"this_property": ["HSE06 single point with band energies, 2 runs (9 atoms): 10 s (16 k-points, bands at 1 k-point) and 15 s (32 k-points, bands at 3 k-points) on 16 vCPUs.", "HSE06+SOC single point with band energies (9 atoms, 16 k-points, bands at 1 k-point): 59 s on 16 vCPUs (AMD EPYC).", "Together these used 22 vCPU-minutes."]}}